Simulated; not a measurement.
{"material": "amorphous SiO₂/largely crystalline HfO₂ with an oxide layer of 50% La and 50% Nb, at 10.9×10¹⁴ cations/cm²", "family": "thinner and thicker dipole layers between amorphous silica and largely crystalline hafnia", "design": {"dopant": "La", "codopant": "Nb", "share": 50, "cations": 12}, "added_cations_1e14_per_cm2": {"La": 5.44, "Nb": 5.44}, "method": "Learned potentials made this structure. NEP89 quenched the two films, and PET-MAD relaxed them, and then, with every mass set to 25 u, melted the middle of the stack at 5000 K, held it at 3200 K for 4.5 ps, cooled it to 1400 K in 9 ps and then to 100 K, and relaxed it. r²SCAN at 500 eV (PAW, Γ point, dipole correction) then relaxed it for up to 12 steps, towards 0.12 eV/Å. Atoms tagged 0 stayed where the potentials put them, and those tagged 2 moved as one body. The undoped stacks' and crystalline oxides' values were calculated beforehand in the DFT code, with the same PAW files. A threshold shift is the vacuum step of a blank, which is the same stack with a layer of HfO₂, less this stack's. The blank's layer has as many cations as this one. What HSE06 adds to the blank is taken from a blank with eight. No cell was tested for whether bonds still join the silica to the hafnia.", "check_against_measurements": "At this dose the method failed its check. With La, Al and Y, mean shifts from the blank were 0.37 V off, where predicting no shift gives 0.29, though the three came out in the measured order. From the stack with no layer, which wasn't the check's zero, they were 0.20 V off. The measured values were interpolated or scaled from other doses, and the other elements and quantities are unchecked at this one. Measured with La alone, in other stacks: −55 mV for each 10¹⁴/cm² (Suarez-Segovia et al., IEEE Electron Device Letters), and −0.35 V from a cap of unknown dose (Sato et al., VLSI Symposium 2008). No measured shift was compared for Nb.", "limits": "There is no silicon channel, gate metal or fixed charge, and the layer was put at the interface by hand. The potentials have no explicit long-range electrostatics. PET-MAD's energies favour large dipoles more than r²SCAN's do, so it probably exaggerates differences between layers. The slab's free faces can set its gap. The melt's height is fixed by an assumed volume for each oxide, which the added thickness mostly repeats.", "note": "This is one small glass. Its step scatters from glass to glass by 0.6 to 1.2 V, depending on the layer, so only the mean of many is a prediction. A state's shares are as the DFT code divides it among the atoms, and another division would give other shares.", "zero_of_the_shifts": "The blank only adds HfO₂ to HfO₂, which should shift nothing, yet its vacuum step lies 0.41 ± 0.05 V from that of the stack with no layer, for an unknown cause. So the zero of these shifts is unsure by about that much, and those from the blank were mostly more negative than the measured ones.", "threshold_shift_of_all_cells_V": {"mean": -0.447, "standard_error": 0.075, "cells": 128, "mean_from_the_stack_with_no_layer": -0.037}, "r2SCAN": {"vacuum_step_hafnia_less_silica_eV": -0.729, "slab_gap_eV": 3.221, "highest_filled_state_shares": {"Si": 0.0, "O": 0.94, "Hf": 0.04, "Nb": 0.0, "La": 0.01}, "lowest_empty_state_shares": {"Si": 0.0, "O": 0.33, "Hf": 0.05, "Nb": 0.59, "La": 0.03}, "threshold_shift_V": -1.2, "largest_force_left_eV_per_angstrom": 0.056, "dopants": {"La": {"effective_coordination_number": 5.17, "oxygen_bond_angstrom": 2.424, "share_of_its_oxygens_on_Si": 0.27, "share_of_its_oxygens_on_Hf": 0.67}, "Nb": {"effective_coordination_number": 4.67, "oxygen_bond_angstrom": 1.914, "share_of_its_oxygens_on_Si": 0.19, "share_of_its_oxygens_on_Hf": 0.54}}, "Si_O_Si_bridges": 43, "oxygens_on_one_Si": 11, "O_O_bonds": 0}, "structure_from_the_learned_potentials": {"cell_angstrom": [10.5, 10.5, 31.0], "elements": "Si Si O O Si O O Si O Si Si Si O O O O Si Si O O O O Si O O O O O Si O Si O O O O O Si O Si O Si O O O O O O O O O Si O Si Si Si Si O Si O O O O O Si Si O O O O O O Si O Hf O Hf O O O O O O O O O Hf O Hf Hf O O O O O O Hf Hf O Hf Hf O O O O O O Hf Hf O Hf Hf Hf O O Hf O Hf O O Hf O Hf O O Hf Hf O Hf O O O O O O Hf O O O O Hf O Hf O O O O O O O Nb La O O O O Nb Nb Nb O O O O O O O O Nb O O La O O Nb La O La O O La La", "tags": "011000010001101000101101010110100101011010111000000101110001111011010101222121111121211212211212111121122221112122212222222212112221112211221111111111111111111111111111111111111111", "positions_angstrom": [[4.136, 7.156, 6.291], [3.404, 5.032, 15.778], [7.523, 1.499, 10.435], [8.192, 3.64, 8.609], [0.783, 10.255, 5.943], [3.46, 0.611, 8.975], [5.888, 6.121, 8.51], [4.378, 6.435, 11.705], [10.328, 5.417, 7.888], [1.398, 2.364, 6.437], [1.23, 7.497, 5.862], [6.423, 5.419, 15.507], [8.072, 7.342, 12.116], [1.045, 3.868, 6.013], [2.59, 2.871, 10.077], [9.166, 0.664, 8.808], [3.33, 0.616, 7.368], [4.938, 7.411, 8.906], [7.601, 3.938, 11.177], [4.761, 0.127, 6.828], [8.887, 9.601, 11.118], [5.964, 2.846, 13.074], [5.347, 4.935, 7.488], [5.154, 10.191, 17.315], [4.253, 4.158, 8.397], [2.029, 5.781, 15.334], [7.31, 9.97, 7.044], [1.308, 6.454, 9.895], [9.26, 8.012, 11.154], [4.71, 5.647, 6.172], [8.258, 2.927, 10.09], [0.608, 2.029, 7.818], [0.932, 1.259, 5.308], [1.065, 0.714, 10.025], [3.703, 7.352, 7.85], [3.458, 5.174, 10.829], [5.804, 9.42, 7.112], [5.108, 3.142, 10.643], [6.093, 3.796, 11.779], [8.168, 1.87, 6.663], [10.454, 1.543, 9.219], [9.794, 10.191, 6.539], [8.507, 1.124, 12.778], [5.361, 7.476, 12.79], [1.154, 5.219, 12.468], [0.265, 6.257, 5.419], [1.03, 7.616, 7.492], [5.348, 8.243, 6.044], [2.071, 10.156, 6.962], [5.714, 8.797, 8.616], [7.937, 3.423, 7.036], [9.876, 2.68, 10.241], [8.584, 0.428, 7.286], [2.596, 1.212, 10.184], [3.861, 3.9, 9.925], [1.446, 6.516, 11.537], [6.418, 3.913, 6.859], [10.377, 4.962, 6.326], [2.784, 7.264, 5.434], [4.65, 7.454, 10.451], [2.88, 7.138, 12.165], [5.489, 5.252, 12.071], [7.222, 8.352, 14.561], [0.256, 6.779, 8.657], [6.918, 7.319, 13.321], [4.85, 5.86, 15.761], [2.973, 2.084, 6.738], [9.525, 7.491, 9.576], [0.846, 8.879, 5.092], [0.166, 7.57, 11.965], [8.918, 4.305, 6.081], [7.806, 0.299, 11.545], [3.698, 0.322, 25.844], [10.318, 7.32, 24.381], [6.184, 2.071, 24.08], [9.496, 5.565, 21.643], [6.182, 5.57, 24.088], [2.389, 7.656, 21.909], [6.435, 0.973, 15.356], [5.062, 4.098, 22.225], [4.677, 8.585, 19.909], [10.156, 3.771, 22.328], [0.933, 9.068, 24.088], [10.138, 7.51, 22.229], [0.931, 5.571, 24.094], [1.745, 9.132, 17.835], [6.162, 2.178, 20.566], [2.405, 2.071, 25.472], [4.306, 2.284, 21.511], [8.947, 3.819, 25.849], [8.908, 2.076, 23.885], [4.726, 0.385, 22.258], [1.137, 7.86, 19.399], [3.661, 2.078, 23.888], [7.715, 4.394, 21.571], [10.318, 3.82, 24.377], [7.797, 2.212, 21.808], [2.354, 10.201, 21.276], [7.966, 5.269, 18.333], [2.75, 2.506, 17.909], [6.183, 9.069, 24.085], [9.093, 1.918, 20.517], [1.039, 5.513, 21.013], [3.659, 9.068, 23.892], [3.696, 3.82, 25.847], [8.905, 5.569, 23.892], [2.404, 5.569, 25.477], [0.894, 8.822, 21.132], [2.599, 3.475, 21.776], [8.368, 9.084, 21.919], [2.404, 9.069, 25.476], [3.658, 0.109, 15.991], [8.947, 0.323, 25.839], [8.945, 7.32, 25.851], [7.653, 9.069, 25.473], [7.405, 0.232, 22.097], [10.321, 0.321, 24.372], [6.506, 3.819, 25.898], [3.656, 5.569, 23.891], [7.655, 2.071, 25.469], [3.696, 7.319, 25.845], [5.071, 0.321, 24.374], [6.508, 0.322, 25.898], [1.256, 3.819, 25.904], [2.829, 5.499, 21.851], [7.653, 5.569, 25.475], [10.328, 8.822, 17.19], [6.23, 5.739, 21.485], [1.258, 0.321, 25.899], [1.255, 7.322, 25.908], [6.505, 7.321, 25.901], [5.848, 7.69, 17.414], [8.784, 9.001, 19.938], [10.198, 10.306, 22.11], [5.067, 3.82, 24.373], [8.907, 9.066, 23.89], [9.368, 5.784, 19.611], [9.222, 1.236, 18.037], [0.933, 2.072, 24.085], [5.068, 7.318, 24.375], [7.651, 7.097, 21.786], [3.907, 9.06, 21.797], [3.087, 7.444, 17.853], [3.732, 5.844, 20.067], [7.037, 5.864, 14.063], [0.721, 1.94, 13.538], [3.6, 2.218, 19.663], [0.903, 3.104, 18.848], [1.178, 2.43, 16.429], [6.307, 9.062, 16.242], [6.565, 1.52, 18.251], [4.422, 2.123, 16.698], [9.404, 4.159, 13.71], [9.976, 4.735, 17.06], [3.112, 0.892, 11.641], [9.478, 2.339, 13.865], [5.409, 2.366, 14.894], [4.622, 7.131, 18.836], [7.688, 9.822, 17.34], [4.814, 9.241, 14.997], [0.562, 10.297, 19.291], [6.416, 10.156, 11.966], [6.431, 3.805, 15.64], [4.946, 7.192, 22.281], [7.503, 5.995, 16.557], [9.136, 2.158, 15.648], [9.399, 9.876, 18.406], [3.86, 1.205, 14.23], [2.229, 9.271, 15.904], [0.003, 5.96, 14.448], [7.889, 3.384, 18.142], [6.284, 5.892, 19.416], [10.102, 2.831, 17.284], [1.219, 5.681, 18.713], [3.117, 4.486, 17.312], [2.537, 3.01, 12.876], [3.707, 3.844, 14.685], [2.611, 0.467, 17.77], [0.776, 1.952, 21.065], [4.405, 9.707, 12.697]]}, "structure_after_r2SCAN": {"cell_angstrom": [10.5, 10.5, 31.0], "elements": "Si Si O O Si O O Si O Si Si Si O O O O Si Si O O O O Si O O O O O Si O Si O O O O O Si O Si O Si O O O O O O O O O Si O Si Si Si Si O Si O O O O O Si Si O O O O O O Si O Hf O Hf O O O O O O O O O Hf O Hf Hf O O O O O O Hf Hf O Hf Hf O O O O O O Hf Hf O Hf Hf Hf O O Hf O Hf O O Hf O Hf O O Hf Hf O Hf O O O O O O Hf O O O O Hf O Hf O O O O O O O Nb La O O O O Nb Nb Nb O O O O O O O O Nb O O La O O Nb La O La O O La La", "tags": "011000010001101000101101010110100101011010111000000101110001111011010101222121111121211212211212111121122221112122212222222212112221112211221111111111111111111111111111111111111111", "positions_angstrom": [[4.136, 7.156, 6.291], [3.674, 4.982, 15.791], [7.496, 1.506, 10.375], [8.192, 3.64, 8.609], [0.783, 10.255, 5.943], [3.46, 0.611, 8.975], [5.888, 6.121, 8.51], [4.372, 6.43, 11.702], [10.328, 5.417, 7.888], [1.398, 2.364, 6.437], [1.23, 7.497, 5.862], [6.67, 5.356, 15.418], [8.043, 7.343, 11.955], [1.045, 3.868, 6.013], [2.575, 2.877, 10.053], [9.166, 0.664, 8.808], [3.33, 0.616, 7.368], [4.938, 7.411, 8.906], [7.602, 3.958, 11.142], [4.761, 0.127, 6.828], [8.898, 9.626, 11.057], [6.01, 2.786, 12.974], [5.347, 4.935, 7.488], [5.336, 10.139, 17.227], [4.253, 4.158, 8.397], [2.28, 5.726, 15.42], [7.31, 9.97, 7.044], [1.294, 6.433, 9.901], [9.267, 8.039, 11.088], [4.71, 5.647, 6.172], [8.255, 2.924, 10.076], [0.608, 2.029, 7.818], [0.932, 1.259, 5.308], [1.067, 0.702, 10.015], [3.703, 7.352, 7.85], [3.446, 5.178, 10.815], [5.804, 9.42, 7.112], [5.095, 3.146, 10.611], [6.096, 3.795, 11.733], [8.168, 1.87, 6.663], [10.455, 1.538, 9.221], [9.794, 10.191, 6.539], [8.508, 1.14, 12.691], [5.393, 7.456, 12.763], [1.189, 5.27, 12.523], [0.265, 6.257, 5.419], [1.03, 7.616, 7.492], [5.348, 8.243, 6.044], [2.071, 10.156, 6.962], [5.714, 8.797, 8.616], [7.937, 3.423, 7.036], [9.872, 2.676, 10.238], [8.584, 0.428, 7.286], [2.591, 1.224, 10.182], [3.842, 3.905, 9.914], [1.424, 6.543, 11.55], [6.418, 3.913, 6.859], [10.377, 4.962, 6.326], [2.784, 7.264, 5.434], [4.653, 7.446, 10.446], [2.886, 7.161, 12.139], [5.444, 5.216, 12.086], [7.377, 8.369, 14.414], [0.256, 6.779, 8.657], [6.98, 7.316, 13.222], [5.13, 5.8, 15.848], [2.973, 2.084, 6.738], [9.528, 7.517, 9.515], [0.846, 8.879, 5.092], [0.17, 7.629, 11.901], [8.918, 4.305, 6.081], [7.8, 0.301, 11.483], [4.088, 0.082, 25.685], [10.708, 7.079, 24.222], [6.574, 1.83, 23.921], [9.849, 5.339, 21.482], [6.571, 5.329, 23.929], [2.808, 7.41, 21.788], [6.643, 0.847, 15.19], [5.381, 3.923, 22.053], [5.218, 8.384, 19.784], [10.412, 3.445, 22.123], [1.322, 8.828, 23.929], [10.496, 7.282, 22.07], [1.32, 5.33, 23.935], [1.993, 8.987, 17.796], [6.591, 2.004, 20.578], [2.795, 1.83, 25.313], [4.715, 2.058, 21.389], [9.336, 3.578, 25.69], [9.297, 1.835, 23.726], [5.127, 0.132, 22.101], [1.531, 7.64, 19.33], [4.05, 1.837, 23.729], [8.052, 4.192, 21.374], [10.707, 3.58, 24.218], [8.308, 2.038, 21.694], [2.778, 9.96, 21.077], [8.42, 5.011, 18.105], [3.106, 2.403, 17.864], [6.572, 8.829, 23.926], [9.405, 1.578, 20.254], [1.438, 5.266, 20.91], [4.048, 8.828, 23.733], [4.085, 3.579, 25.688], [9.294, 5.329, 23.733], [2.794, 5.328, 25.318], [1.301, 8.586, 21.064], [2.986, 3.188, 21.484], [8.7, 8.886, 21.781], [2.793, 8.828, 25.317], [3.804, 0.037, 15.92], [9.336, 0.082, 25.68], [9.335, 7.079, 25.692], [8.042, 8.828, 25.314], [7.835, 0.064, 22.056], [10.71, 0.08, 24.213], [6.895, 3.578, 25.739], [4.045, 5.329, 23.732], [8.044, 1.83, 25.31], [4.085, 7.079, 25.686], [5.46, 0.08, 24.215], [6.897, 0.081, 25.739], [1.645, 3.578, 25.745], [3.275, 5.261, 21.673], [8.042, 5.328, 25.316], [10.541, 8.525, 17.204], [6.579, 5.542, 21.211], [1.647, 0.08, 25.74], [1.645, 7.082, 25.749], [6.894, 7.08, 25.742], [6.307, 7.736, 17.228], [8.867, 8.878, 19.772], [10.583, 10.086, 21.982], [5.457, 3.579, 24.214], [9.296, 8.826, 23.731], [9.735, 5.552, 19.475], [10.079, 0.992, 17.738], [1.322, 1.831, 23.926], [5.457, 7.077, 24.216], [8.019, 6.858, 21.598], [4.324, 8.814, 21.632], [3.494, 7.418, 17.775], [4.26, 5.697, 19.952], [7.116, 5.863, 13.945], [0.796, 2.019, 13.281], [4.288, 2.011, 19.411], [1.306, 2.966, 18.712], [1.634, 2.401, 16.199], [6.578, 9.194, 16.081], [6.621, 1.478, 18.313], [4.678, 2.032, 16.585], [9.442, 4.178, 13.686], [10.306, 4.644, 16.929], [3.141, 0.913, 11.627], [9.566, 2.361, 13.691], [5.612, 2.28, 14.811], [5.092, 7.016, 18.608], [7.946, 10.012, 17.258], [4.985, 9.221, 14.921], [0.79, 9.974, 19.306], [6.416, 10.134, 11.883], [6.666, 3.729, 15.488], [5.348, 6.965, 22.137], [7.878, 5.844, 16.372], [9.457, 2.089, 15.493], [9.621, 9.707, 18.296], [3.999, 1.168, 14.179], [2.379, 9.2, 15.852], [0.133, 5.865, 14.636], [8.286, 3.112, 17.975], [6.718, 5.701, 19.128], [10.526, 2.643, 17.056], [1.568, 5.514, 18.598], [3.463, 4.386, 17.312], [2.714, 3.054, 12.899], [3.972, 3.836, 14.661], [2.796, 0.374, 17.751], [1.111, 1.654, 20.852], [4.415, 9.671, 12.632]]}, "run_times": ["melt and quench of 2 cells with the learned potential PET-MAD, 64 runs (180 atoms): 2,250 to 5,180 s each on 4 vCPUs (AMD EPYC, Intel Xeon).", "r²SCAN relaxation, 128 runs (180 atoms): 137 to 967 s each on 16 vCPUs (AMD EPYC, Intel Xeon).", "HSE06 single point, 4 runs (180 atoms): 591 to 1,078 s each on 16 vCPUs (AMD EPYC, Intel Xeon)."]}